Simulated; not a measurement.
{"title": "HF breaking the last Si–O back bond of (*O)SiF₃, on α-cristobalite SiO₂(101) with 4.9 single silanols per nm²", "sort": "cleavage of the last back bond", "process": "chemical etching, by neutral molecules or atoms in a vacuum, with no ions, light or solvent", "equation": "(*O)SiF₃ + HF(g) → *OH + SiF₄(g)", "notation": "A star marks an atom that is bound to the rest of the solid, a dot a dangling bond, and (g) one molecule or atom in the gas.", "surface": "α-cristobalite SiO₂(101) with 4.9 single silanols per nm². In place of one OH, a further Si atom with F, F and F was bound to the surface through O.", "molecules": ["HF, hydrogen fluoride"], "series": [{"series": "A molecule breaks one of a surface atom's bonds (the proton's relay: none; the surface: α-cristobalite SiO₂(101) with 4.9 single silanols per nm²; the site: 1; the bond: to *O (a back bond); the atom's end groups: F₃; the atom's bonds to the solid: 1; the added atom: Si through O)", "what_changes": "the etchant", "here": "HF"}, {"series": "A molecule breaks one of a surface atom's bonds (the etchant: HF; the surface: α-cristobalite SiO₂(101) with 4.9 single silanols per nm²; the site: 1; the bond: to *O (a back bond); the atom's end groups: F₃; the atom's bonds to the solid: 1; the added atom: Si through O)", "what_changes": "the proton's relay", "here": "none"}, {"series": "A molecule breaks one of a surface atom's bonds (the etchant: HF; the proton's relay: none; the surface: α-cristobalite SiO₂(101) with 4.9 single silanols per nm²; the site: 1; the bond: to *O (a back bond); the atom's bonds to the solid: 1; the added atom: Si through O)", "what_changes": "the atom's end groups", "here": "F₃"}], "method": {"slab": "The slab was cut from the bulk crystal, with two sheets of tetrahedra. Its lowest layers are held at the bulk's places, and their cut bonds are capped with H. Its top was annealed with the learned potential PET-MAD-S 1.6, and r²SCAN+rVV10 then chose among several forms. For this record DFT relaxed all but the 40 held atoms of the slab's 115 (Si₃₃H₁₅O₆₄F₃), in a periodic cell of 12.86 by 12.86 Å at 99° (1.63 nm²) that is 25 Å high. The cell's sides and the held atoms' places were set beforehand, with our DFT code, another plane-wave PAW code.", "dft": "Plane-wave PAW DFT in VASP 6.6.1, with a cutoff of 500 eV, the Γ point alone, Gaussian smearing of 0.01 eV and a dipole correction. Each gas is one molecule in a box, at the same cutoff. The PAW datasets are VASP's F_GW_new, H_GW, O_GW_new and Si, whose projectors are applied in real space on slabs. Structures were converged on r²SCAN+rVV10's own forces, to 0.03 eV/Å unless a doubt says otherwise, by our optimiser, in which a learned potential only chooses the next point. Each energy is then a single point from a fresh start, with its total moment held at a whole number. Where a closed shell on a slab had orbitals that polarise easily, or a narrow gap, a start with opposed moments was tried too, and a triplet if that won, if the gap was narrow or, in r²SCAN+rVV10, if one atom had filled and empty levels close together. A molecule with a small gap was tried at other total moments. Other methods began from r²SCAN+rVV10's moments, and on a slab kept an open shell's total. The lowest state is given, and that search can miss a lower one. The values in HSE06-D3(BJ), rev-vdW-DF2 and RPBE are such single points on r²SCAN+rVV10's structures, and not those methods' own minima or saddles. RPBE has no dispersion term, so can put a state that dispersion binds, as it does a large adsorbed molecule, far too high. Short launches in RPBE start each run, seed its spins, and print the charges of r²SCAN+rVV10's orbitals, which they then hold still. Their energies and forces, of which VASP can warn, aren't used. HSE06's exact exchange is on VASP's coarser grid (PRECFOCK = Fast), which by an estimate puts about 1% of such cases off by 0.02 to 0.05 eV, or over 10% of a small value.", "search": "Paths were searched with the potential PET-MAD (PET-MAD-S 1.6, learned from r²SCAN without spin), with D3(BJ) added. From 1 choice of reacting atoms it relaxed 175 poses with the bonds half made, tried to climb from 25 of them to saddles, and drove the bonds from 16 other starts, and found 41 paths, repeats included. 2 of the lowest paths were then tried in DFT. The record gives one that runs downhill from the gas if there is one, and otherwise the lowest, preferring those without side reactions. Each saddle has a negative curvature in DFT, and was followed down on both sides. A lower path, or another reaction altogether, may exist. Any barrier between the gas and the path's start wasn't searched for in DFT. Beside those counts, a second search from 36 new starts, with another learned potential, offered DFT one further path. The path that is given came from it. The lowest product was also sought by a second search, from new starts. Adsorbed forms were then sought again, by 268 relaxations on PET-MAD, this time also keeping those in which a proton passes to a base. DFT relaxed none of the new forms. That further search for adsorbed forms also began on O atoms within 5.8 Å of the reacting atom, as it did in only a few like steps.", "clusters": "A value “on a cluster” is the slab's in HSE06-D3(BJ), plus the named method's less HSE06-D3(BJ)'s on H4F4OSi2, which is cut from each structure around the reacting atoms, with H on its 3 cut bonds. A gas is its own cluster. Those runs are PySCF's, all-electron and scalar-relativistic (X2C), with density fitting and no counterpoise correction. The functionals are in x2c-TZVPPall with added diffuse functions, and the VV10 and rVV10 terms are evaluated on densities that were converged without them. CCSD(T) is on restricted Hartree–Fock orbitals in x2c-TZVPPall, with a frozen core, and without the empty natural orbitals that MP2 and HSE06 hardly fill. MP2 adds those orbitals and the step to x2c-QZVPPall with diffuse functions, without extrapolating. Whatever the cluster leaves out, such as most of a molecule's binding by dispersion, stays the hybrid's. As a test of the cut, the change from r²SCAN+rVV10 to HSE06-D3(BJ) in the barrier differs by 0.02 eV between cluster and slab, or 2% of that value. In six steps of deposition, ωB97M-V's values on a cluster lay a mean 0.07 eV (6%) from its values on the whole slab in our DFT code, mostly binding more, and 0.19 eV (25%) for one adsorption.", "zero_point_terms": "They are harmonic, from the vibrations of 8 atoms at and around the reacting bonds, with all the others held. DFT's are from central differences of 0.03 Å, which soften the turning of an X–H, so that a free H₂'s or HF's reads up to about 200i cm⁻¹. "}, "known_errors": ["Where 17 saddles from the same search were set against experiments, mostly for small molecules on silicon and metals, r²SCAN+rVV10's energy from the gas was off by 0.38 eV on average (70% of their mean size), and too low in 16. Against seven measured activation energies of eliminations from silanes, halodisilanes and germanes in the gas, r²SCAN+rVV10 with zero-point terms was off by 0.18 eV on average (8%), and missed our mark on the changes between like reactions (0.28 eV off, or about 100% of their mean size). On those molecules ωB97M-V (7%) and CCSD(T) (5%) met our marks. The highest step of one atom's removal didn't predict the measured activation energies of eight whole etches of Si and SiO₂, and missed our mark. Three of those, all by halogens or their atoms, had a stage for which no path to a stable product was found, and the other five were off by 0.8 eV on average (about 80%). These checks, and any counts of repeated searches, are from calculations in our DFT code, another code. The quickest 26 of 28 steps that were searched afresh in both codes had the same sort of outcome, though in one a search found only a part of the path. Their r²SCAN+rVV10 barriers and other energies differed by a mean 0.018 eV (under 2%), and by at most 0.05 eV but for two reaction energies (0.13 and 0.28 eV), whose searches probably found different products. The other 2 weren't compared.", "In a random 44 steps with a whole barrier, a harder search from another seed moved that by a mean 0.04 eV (3%), and lowered no highest saddle by over 0.05 eV, but in two it found only a barrier 0.3 or 0.5 eV (5 or 48%) higher. Of eight with a partial or stray path, it lowered one by 1.05 eV (75% of those barriers' mean). Of 11 with no barrier, it gave a saddle in one. ", "Energies are electronic ones, extrapolated to no smearing, with no zero-point, thermal or entropy terms and no spin–orbit coupling. They hold for this slab and coverage, and the slab's size wasn't varied for this case.", "A lower adsorbed form may still lie nearby. "], "reacting_bonds": {"mechanism_searched": "The reacting Si atom gains F, and the O atom from which it parts gains H.", "site_and_mechanism": "directly", "bonds_to_form": ["Si112–F116", "O111–H117"], "bonds_to_break": ["F116–H117", "Si112–O111"]}, "outcome": "One saddle was found on the path.", "values": [{"quantity": "barrier", "definition": "The energy of the saddle less that of the adsorbed complex. The path itself starts 0.20 eV above the latter, and no barrier between those two was calculated.", "eV": {"r²SCAN+rVV10": 1.19, "CCSD(T) on a cluster": 1.39, "HSE06-D3(BJ)": 1.25, "rev-vdW-DF2": 1.15, "RPBE": 1.24, "ωB97M-V on a cluster": 1.28}, "agreement": "The slab's 3 methods with dispersion span 0.10 eV, or 8% of r²SCAN+rVV10's value.", "zero_point_term_to_add_eV": {"r²SCAN+rVV10": -0.08}}, {"quantity": "saddle's energy from the gas", "definition": "The energy of the saddle less that of the reactants apart. It's negative where the saddle lies below the gas's level.", "eV": {"r²SCAN+rVV10": 0.55, "CCSD(T) on a cluster": 0.84, "HSE06-D3(BJ)": 0.7, "rev-vdW-DF2": 0.58, "RPBE": 0.97, "ωB97M-V on a cluster": 0.71}, "agreement": "The slab's 3 methods with dispersion agree on the sign, and span 0.15 eV, or 27% of r²SCAN+rVV10's value. RPBE, without dispersion, has the same sign as r²SCAN+rVV10.", "zero_point_term_to_add_eV": {"r²SCAN+rVV10": 0.01}}, {"quantity": "reverse barrier", "definition": "The energy of the saddle less that of the path's end.", "eV": {"r²SCAN+rVV10": 0.93, "CCSD(T) on a cluster": 1.12, "HSE06-D3(BJ)": 0.97, "rev-vdW-DF2": 0.9, "RPBE": 1.15, "ωB97M-V on a cluster": 1.02}, "agreement": "The slab's 3 methods with dispersion span 0.07 eV, or 8% of r²SCAN+rVV10's value.", "zero_point_term_to_add_eV": {"r²SCAN+rVV10": -0.08}}, {"quantity": "adsorption energy", "definition": "The energy of the adsorbed complex less that of the reactants apart. It's negative where the gas binds, before it reacts. Only places near the reacting sites were searched.", "eV": {"r²SCAN+rVV10": -0.64, "CCSD(T) on a cluster": -0.55, "HSE06-D3(BJ)": -0.55, "rev-vdW-DF2": -0.57, "RPBE": -0.28, "ωB97M-V on a cluster": -0.57}, "agreement": "The slab's 3 methods with dispersion agree on the sign, and span 0.09 eV, or 14% of r²SCAN+rVV10's value. RPBE, without dispersion, has the same sign as r²SCAN+rVV10.", "zero_point_term_to_add_eV": {"r²SCAN+rVV10": 0.08}}, {"quantity": "reaction energy", "definition": "The energy of the products apart less that of the reactants apart. It's negative where the step releases energy. The surface after was relaxed from this path's end, and may not be in its lowest form.", "eV": {"r²SCAN+rVV10": -0.03, "CCSD(T) on a cluster": 0.04, "HSE06-D3(BJ)": 0.06, "rev-vdW-DF2": -0.07, "RPBE": -0.26, "ωB97M-V on a cluster": 0.04}, "agreement": "The slab's 3 methods with dispersion disagree on the sign, and span 0.13 eV. CCSD(T) on a cluster has the opposite sign to r²SCAN+rVV10. ωB97M-V on a cluster has the opposite sign to r²SCAN+rVV10.", "zero_point_term_to_add_eV": {"r²SCAN+rVV10": 0.07}}, {"quantity": "reaction energy before anything leaves", "definition": "The energy of the path's end less that of the reactants apart.", "eV": {"r²SCAN+rVV10": -0.38, "CCSD(T) on a cluster": -0.28, "HSE06-D3(BJ)": -0.27, "rev-vdW-DF2": -0.32, "RPBE": -0.19, "ωB97M-V on a cluster": -0.31}, "agreement": "The slab's 3 methods with dispersion agree on the sign, and span 0.11 eV, or 29% of r²SCAN+rVV10's value. RPBE, without dispersion, has the same sign as r²SCAN+rVV10.", "zero_point_term_to_add_eV": {"r²SCAN+rVV10": 0.09}}, {"quantity": "desorption energy of what leaves", "definition": "The energy of the products apart less that of the path's end. It includes the surface's relaxation afterwards, and no barrier to it was searched for.", "eV": {"r²SCAN+rVV10": 0.35, "CCSD(T) on a cluster": 0.32, "HSE06-D3(BJ)": 0.33, "rev-vdW-DF2": 0.25, "RPBE": -0.07, "ωB97M-V on a cluster": 0.35}, "agreement": "The slab's 3 methods with dispersion agree on the sign, and span 0.10 eV, or 29% of r²SCAN+rVV10's value. RPBE, without dispersion, has the opposite sign to r²SCAN+rVV10.", "zero_point_term_to_add_eV": {"r²SCAN+rVV10": -0.02}}], "rate_constants": {"about": "log₁₀ of rates in s⁻¹ over one saddle at one site, by harmonic transition-state theory. Each takes its method's energies, and r²SCAN+rVV10's quantum vibrations of the atoms that the zero-point terms cover, with those under 50 cm⁻¹ raised to that. The spread is that of the methods with dispersion. It isn't the whole error, since tunnelling, other paths, anharmonic motion and the other atoms' entropy are left out. None is given where a barrier is too low for the theory, or from a molecule that the method binds by under 3kT. They haven't been checked against measurements, and aren't rates of growth or etching.", "tables": [{"of": "From the gas over the saddle. It's for a free site and an ideal gas at 1 Torr, and holds while adsorbed molecules mostly desorb again. None is given where they would mostly fill the site.", "rates": [{"celsius": 25, "log10_per_second": {"r²SCAN+rVV10": -6.6, "CCSD(T) on a cluster": -11.6, "HSE06-D3(BJ)": -9.2, "rev-vdW-DF2": -7.1, "RPBE": -13.7, "ωB97M-V on a cluster": -9.4}, "spread_in_decades": 5.0}, {"celsius": 250, "log10_per_second": {"r²SCAN+rVV10": -2.9, "CCSD(T) on a cluster": -5.7, "HSE06-D3(BJ)": -4.3, "rev-vdW-DF2": -3.2, "RPBE": -6.9, "ωB97M-V on a cluster": -4.4}, "spread_in_decades": 2.8}, {"celsius": 600, "log10_per_second": {"r²SCAN+rVV10": -0.8, "CCSD(T) on a cluster": -2.5, "HSE06-D3(BJ)": -1.7, "rev-vdW-DF2": -1.0, "RPBE": -3.2, "ωB97M-V on a cluster": -1.7}, "spread_in_decades": 1.7}]}, {"of": "From the adsorbed complex over the saddle. The molecule can desorb instead, so this doesn't rank gases by how readily they react.", "rates": [{"celsius": 25, "log10_per_second": {"r²SCAN+rVV10": -6.6, "CCSD(T) on a cluster": -10.0, "HSE06-D3(BJ)": -7.6, "rev-vdW-DF2": -5.9, "RPBE": -7.5, "ωB97M-V on a cluster": -8.1}, "spread_in_decades": 4.1}, {"celsius": 250, "log10_per_second": {"r²SCAN+rVV10": 1.5, "CCSD(T) on a cluster": -0.5, "HSE06-D3(BJ)": 0.9, "rev-vdW-DF2": 1.8, "RPBE": 0.9, "ωB97M-V on a cluster": 0.6}, "spread_in_decades": 2.3}, {"celsius": 600, "log10_per_second": {"r²SCAN+rVV10": 5.8, "CCSD(T) on a cluster": 4.6, "HSE06-D3(BJ)": 5.4, "rev-vdW-DF2": 6.0, "RPBE": null, "ωB97M-V on a cluster": 5.2}, "spread_in_decades": 1.4}]}, {"of": "Backwards from the path's end over the saddle. The molecule can desorb instead, so this doesn't rank gases by how readily they react.", "rates": [{"celsius": 25, "log10_per_second": {"r²SCAN+rVV10": -2.6, "CCSD(T) on a cluster": -5.8, "HSE06-D3(BJ)": -3.2, "rev-vdW-DF2": -2.0, "RPBE": null, "ωB97M-V on a cluster": -4.1}, "spread_in_decades": 3.8}, {"celsius": 250, "log10_per_second": {"r²SCAN+rVV10": 3.5, "CCSD(T) on a cluster": 1.6, "HSE06-D3(BJ)": 3.1, "rev-vdW-DF2": 3.8, "RPBE": null, "ωB97M-V on a cluster": 2.6}, "spread_in_decades": 2.2}, {"celsius": 600, "log10_per_second": {"r²SCAN+rVV10": 6.7, "CCSD(T) on a cluster": 5.6, "HSE06-D3(BJ)": 6.5, "rev-vdW-DF2": null, "RPBE": null, "ωB97M-V on a cluster": 6.2}}]}]}, "notes": ["A separate search over sites and conformers found no product of this equation alone that lies more than 0.05 eV below this path's."], "states": {"about": "All of these are r²SCAN+rVV10's, unless a key names another method. An atom's number is its place in the cell, and a bonded neighbour is any atom within about 1.3 times the sum of the covalent radii, which at a saddle can be a mere contact. Energies count from the surface before the step, with any arriving gas far away. An imaginary wavenumber is from DFT's curvature along a direction that the optimiser's model gave, so its size is roughly a lower limit. Stiff vibrations are the harmonic ones above 1300 cm⁻¹, of the atoms around the reacting bonds alone. A slab's gap and edges are those of the whole thin slab at its k-points, surface states and underside included, so they aren't the material's own. Where a molecule has no bound empty level, its LUMO is a state of its box. The dipole is the whole cell's, and is positive where its positive end is on top. Bader's charges are from VASP's smooth valence density, in basins that critic2 found, and in tests lay up to 0.23 e from those of our DFT code (about 6% of Si's, and 10% of H's). ", "in_order": [{"state": "the surface before the step", "is": "a minimum", "lengths_Å": {"Si112–O111": 1.59}, "bonded_neighbours_Å": {"O111": "Si112 1.59, Si81 1.63", "Si112": "F113 1.56, F115 1.57, F114 1.58, O111 1.59"}, "bader_charges_e": {"O111": -1.62, "Si112": 3.28}, "gap_eV": {"r²SCAN+rVV10": 6.68, "HSE06-D3(BJ)": 7.75}, "band_edges_from_the_vacuum_eV": {"r²SCAN+rVV10": {"highest_filled": -8.28, "lowest_empty": -1.6}, "HSE06-D3(BJ)": {"highest_filled": -9.2, "lowest_empty": -1.45}}, "dipole_e_Å": -0.12, "angles_deg": {"Si112–O111–Si81": 144}}, {"state": "the arriving gas", "is": "a molecule of HF", "lengths_Å": {"F116–H117": 0.92}, "stiff_vibrations_per_cm": [4055], "bonded_neighbours_Å": {"F116": "H117 0.92", "H117": "F116 0.92"}, "bader_charges_e": {"F116": -0.77, "H117": 0.77}, "homo_lumo_gap_eV": {"r²SCAN+rVV10": 9.72, "HSE06-D3(BJ)": 10.73}}, {"state": "the adsorbed complex", "is": "a minimum off the path, the lowest that was found with the gas whole, which may lie at another site", "energy_eV": -0.64, "lengths_Å": {"F116–H117": 0.96, "H117–O97": 1.6, "F116–H102": 1.86}, "stiff_vibrations_per_cm": [3224], "bonded_neighbours_Å": {"O97": "H101 0.97, Si73 1.64", "H102": "O98 0.97", "F116": "H117 0.96", "H117": "F116 0.96"}, "bader_charges_e": {"O97": -1.47, "H102": 0.7, "F116": -0.81, "H117": 0.78, "sum over the atoms from the gas": -0.03}, "gap_eV": {"r²SCAN+rVV10": 6.69, "HSE06-D3(BJ)": 7.81}, "dipole_e_Å": -0.38}, {"state": "the path's start", "is": "a minimum", "energy_eV": -0.44, "lengths_Å": {"Si112–F116": 2.68, "O111–H117": 2.87, "F116–H117": 0.95, "Si112–O111": 1.6}}, {"state": "the saddle", "is": "a saddle", "energy_eV": 0.55, "lengths_Å": {"Si112–F116": 1.86, "O111–H117": 1.18, "F116–H117": 1.2, "Si112–O111": 1.73}, "angles_deg": {"H117–F116–Si112": 77, "O111–Si112–F116": 73, "F116–H117–O111": 128, "Si112–O111–H117": 83}, "imaginary_wavenumber_per_cm": 792, "stiff_vibrations_per_cm": [1981], "bonded_neighbours_Å": {"O111": "H117 1.18, Si81 1.67, Si112 1.73", "Si112": "F113 1.57, F115 1.59, F114 1.62, F116 1.86, O111 1.73", "F116": "H117 1.20, Si112 1.86", "H117": "O111 1.18, F116 1.20"}, "bader_charges_e": {"O111": -1.56, "Si112": 3.29, "F116": -0.79, "H117": 0.7}, "gap_eV": {"r²SCAN+rVV10": 6.74, "HSE06-D3(BJ)": 7.82}, "dipole_e_Å": -0.38}, {"state": "the path's end", "is": "a minimum", "energy_eV": -0.38, "lengths_Å": {"Si112–F116": 1.57, "O111–H117": 0.97, "F116–H117": 2.75, "Si112–O111": 2.8}, "stiff_vibrations_per_cm": [3721], "bonded_neighbours_Å": {"O111": "H117 0.97, Si81 1.63", "Si112": "F113 1.56, F115 1.57, F114 1.57, F116 1.57", "F116": "Si112 1.57", "H117": "O111 0.97"}, "bader_charges_e": {"O111": -1.48, "Si112": 3.29, "F116": -0.83, "H117": 0.69}, "gap_eV": {"r²SCAN+rVV10": 6.66, "HSE06-D3(BJ)": 7.7}, "dipole_e_Å": -0.04}, {"state": "the surface after the step", "is": "a minimum", "lengths_Å": {"O111–H117": 0.97}, "stiff_vibrations_per_cm": [3763], "bonded_neighbours_Å": {"O111": "H117 0.97, Si81 1.63", "H117": "O111 0.97"}, "bader_charges_e": {"O111": -1.47, "H117": 0.68}, "gap_eV": {"r²SCAN+rVV10": 6.72, "HSE06-D3(BJ)": 7.76}, "band_edges_from_the_vacuum_eV": {"r²SCAN+rVV10": {"highest_filled": -8.33, "lowest_empty": -1.61}, "HSE06-D3(BJ)": {"highest_filled": -9.22, "lowest_empty": -1.46}}, "dipole_e_Å": -0.12}, {"state": "the leaving gas", "is": "a molecule of SiF₄", "lengths_Å": {"Si112–F116": 1.56}, "bonded_neighbours_Å": {"Si112": "F115 1.56, F114 1.56, F113 1.56, F116 1.56", "F116": "Si112 1.56"}, "bader_charges_e": {"Si112": 3.3, "F116": -0.82}, "homo_lumo_gap_eV": {"r²SCAN+rVV10": 10.5, "HSE06-D3(BJ)": 11.51}}]}, "structures": {"about": "Positions in Å of the reacting groups and the atoms that hold them, with the vacuum along +z. The minima and saddles are r²SCAN+rVV10's. The slab is periodic in its plane, so two bonded atoms may be printed a cell apart.", "the path's start": "Si81 5.04 12.35 12.77; O111 4.80 11.70 14.24; Si112 4.04 11.99 15.61; F113 5.01 12.13 16.83; F114 3.30 13.39 15.48; F115 2.87 10.99 15.95; F116 5.02 9.52 15.95; H117 4.99 8.99 15.16", "the saddle": "Si81 5.07 12.32 12.72; O111 4.85 11.65 14.23; Si112 4.08 11.92 15.76; F113 4.90 12.57 16.93; F114 3.30 13.25 15.26; F115 2.81 11.06 16.15; F116 5.11 10.38 15.93; H117 5.29 10.71 14.79", "the path's end": "Si81 5.06 12.25 12.75; O111 4.87 11.50 14.19; Si112 3.59 12.25 16.56; F113 5.11 12.24 16.88; F114 3.21 13.33 15.49; F115 2.83 12.65 17.87; F116 3.05 10.83 16.15; H117 4.94 10.53 14.18"}, "run_times": ["relaxations with the learned potential PET-MAD and D3(BJ) (115 atoms): 180 s on 8 vCPUs (Intel Xeon).", "search for the step's paths with the learned potential PET-MAD and D3(BJ) (117 atoms): 4,557 s on 16 vCPUs (AMD EPYC).", "starts for a second search with the learned potential PET-MAD and D3(BJ) (117 atoms): 320 s on 8 vCPUs (Intel Xeon).", "searches for saddles and their ends with a learned potential, and not DFT (117 atoms): 57 s on one shared H100.", "single points on a second search's paths with the learned potential PET-MAD and D3(BJ) (117 atoms): 149 s on 4 vCPUs (AMD EPYC).", "search for the lowest product with the learned potential PET-MAD and D3(BJ) (117 atoms): 310 s on 16 vCPUs (Intel Xeon).", "first guesses at the step's saddles with the learned potential PET-MAD and D3(BJ) (117 atoms): 483 s on 16 vCPUs (AMD EPYC).", "relaxations with a learned potential, and not DFT (112 atoms): 21 s on one shared H100.", "checks of the proposed structures with the learned potential PET-MAD and D3(BJ) (117 atoms): 45 s on 8 vCPUs (AMD EPYC).", "search for adsorbed complexes with the learned potential PET-MAD and D3(BJ), 2 runs (117 atoms): 614 to 647 s each on 16 vCPUs (AMD EPYC, Intel Xeon).", "single points of a molecule or a capped cluster in HSE06-D3(BJ), ωB97M-V, r²SCAN+rVV10, in a triple-zeta basis, in PySCF, 7 runs (2 to 11 atoms): 10 to 75 s each on 8 vCPUs (AMD EPYC, Intel Xeon).", "CCSD(T) of a molecule or a capped cluster in a triple-zeta basis, with MP2 in a quadruple-zeta one, in PySCF, 4 runs (2 to 9 atoms): 10 to 67 s each on 8 vCPUs (AMD EPYC, Intel Xeon).", "CCSD(T) of a molecule or a capped cluster in a triple-zeta basis, with MP2 in a quadruple-zeta one, in PySCF, 3 runs (11 atoms): 153 to 200 s each on 16 vCPUs (AMD EPYC, Intel Xeon)."]}